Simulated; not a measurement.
{"property": "core-level binding energies and their shifts (XPS)", "surface": "bare β-Si₃N₄(10-10)", "species": "WF6 (tungsten hexafluoride), after a reaction on the surface. It is split into F4W (bonded to the surface's N) and 2 × F (bonded to the surface's Si). Within the adsorbate 2 W–F bonds opened. Within the slab 3 Si–N bonds opened.", "structure_from": "r²SCAN+rVV10 in our DFT code relaxed it, after a search with a learned potential. That search was for the whole adsorbate and met this product on the way, so other products may lie lower, and the barrier to it wasn't calculated. In that functional it lies at -7.28 eV from the clean slab and the free adsorbate.", "slab": "The slab was cut from the bulk crystal, with six planes of Si. Its lowest layers are held at the bulk's places, and their cut bonds are capped with H. Its top was annealed with the learned potential PET-MAD-S 1.6, and r²SCAN+rVV10 then chose among several forms. Here its cell has 36 Si, 48 N, 12 H, W and 6 F in all, on 1.32 nm², which makes 0.76 of the added species per nm². This is the cleaved face, on which half of the threefold Si atoms have sunk towards a fourth N. It has states in the gap.", "definition": "A binding energy is the energy that takes one electron out of that atom's core shell, with the other electrons relaxed and the nuclei held, as in the main line of an X-ray photoelectron spectrum (XPS). It counts from the clean face's vacuum level, with the substrate's own lines held where they are on the clean face, as spectra are aligned in practice. A measured spectrum counts from the sample's Fermi level, and so lies several eV lower, so it's the distances between the lines here, the substrate's included, that compare with one. A shift is this line less the other, so that a positive one is a higher binding energy. Its initial-state part is the change in the depth of the shell's Kohn–Sham level without a hole, and its final-state part is the rest, which is negative where the hole is better screened. Satellites, multiplets and vibrations are left out.", "method": "Plane-wave PAW DFT in VASP 6.6.1, in r²SCAN, HSE06 and PBEsol, all on that one structure, with a cutoff of 450 eV, real-space projectors, Gaussian smearing of 0.05 eV, the Γ point, and the Coulomb kernel cut off across the vacuum. The PAW files are Si_GW, N_GW, H, W_sv_GW and F. Each energy is the difference of two self-consistent total energies, with and without the hole (ΔSCF). The hole is spherical and has no spin, and the rest of the core is frozen. The runs have no spin. The electron leaves the slab. Our own classical correction turns the thin slab, with a hole in every cell, into a thick solid with one hole. It treats the hole as a charge in a layered dielectric (after Komsa and Pasquarello, Phys. Rev. Lett. 110, 095505, 2013), whose permittivity is the slab's own answer to a field in r²SCAN. With a hole the bands' fillings are held, with few or no empty bands, so VASP's warnings of too few bands and of their order are expected. The energy is minimised until a step gains under 3 meV, or for at most 16 steps (twice, if those still gain over 30), in PBEsol from the ground state's orbitals, and then in each other functional from the last one's. That aims at the state which grows out of the ground state, though where the hole pulls an empty level down, electrons can drift into it. Charges are Bader's, from critic2, and count the hole's own. They're only a rough guide to a shift, since a hole makes its atom's basin swell, and the border between two atoms of one element moves easily. So a species' gain of Bader electrons overstates what the hole draws from the slab, most of all where its atom is bonded to the surface. A bond here is a distance within about 0.4 Å of the sum of two covalent radii.", "scale": "The calculation gives only differences, so each functional is made to match one measured line of each element, which no shift depends on: W 4f7/2 at 31.4 eV from the Fermi level in tungsten (as given by the X-Ray Data Booklet), with HSE06 made to match r²SCAN on a smaller cell of it; F 1s at 694.31 eV in HF gas (as given by Beach, 1985); N 1s at 405.52 eV in NH3 gas (as given by Jana and Herbert, 2023); Si 2p3/2 at 107.1 eV in SiH4 gas (our estimate from the 107.3 eV that Ozaki et al., 2016 give for Si 2p, which we take for the doublet's centre).", "known_errors": "Our lab check was on OH, water and small molecules on oxides, half of them on TiO₂. r²SCAN missed 14 measured shifts between two lines of one element in one sample by 0.30 eV on average, or 11% of their mean size (HSE06 by 0.31 eV and PBEsol by 0.29 eV), and by 1.1 at most, and had the right sign in 14 of the 14 of 0.2 eV or more. It missed 4 distances between lines of unlike elements by 0.34 eV on average, or 0.16% (HSE06 by 0.26 eV and PBEsol by 0.53 eV), and by 0.5 at most. That met our own marks. It had no case like this one, with such a species on this sort of substrate, so these values' errors may be larger. A transition metal's own line in a compound is less sure: r²SCAN missed 6 measured shifts of Ti, Cr, Fe and Co between gases by 0.45 eV on average, or 18% (HSE06 by 0.30 eV). The scale of W is set in a metallic crystal, and carries over to other materials less well. On such scales r²SCAN's binding energies of gases were off from measurements by -0.1 to +0.1 eV for Sn, -1.2 to -0.3 eV for Ti, -1.1 to -0.3 eV for Cr, +0.3 to +0.4 eV for Fe and +0.2 to +0.9 eV for Co (at most 0.3%), and no other element was tested. A distance between such a line and another element's has that error too, and shifts between like compounds should be surer. On the molecules by which we chose the PAW files, r²SCAN's shifts differed on average from those of all-electron PySCF, whose whole core relaxes, by 0.07 eV for W (1%; 4 molecules; 0.03 eV in the final-state part alone), 0.03 eV for F (3%; 8 molecules; 0.01 eV in the final-state part alone), 0.04 eV for N (1%; 8 molecules; 0.02 eV in the final-state part alone) and 0.18 eV for Si (7%; 6 molecules; 0.11 eV in the final-state part alone). In tests on a few insulators and semiconductors, a line moved by 0.03 eV on average and 0.16 at most with the holes twice as far apart, at the same coverage (21 holes, in PBEsol); by 0.03 eV on average and 0.10 at most with a thicker slab (9 holes, in PBEsol); by 0.01 eV on average and 0.08 at most with a finer k-mesh (15 holes, in PBEsol); by 0.03 eV on average and 0.13 at most with a cutoff of 600 eV and exact projectors (9 holes, in r²SCAN). Between our thin slabs of one compound, the distance of the substrate's own lines from each other varies by up to about 0.4 eV (0.7 in SrTiO₃). No shift of a surface species from a free molecule was checked against measurements, and such a one also has the error of the face's vacuum level. The lines are for this coverage, and include the field of the species in the other cells. In three PBEsol tests outside metals, a quarter of the coverage moved a line by 0.14 to 0.37 eV, or 14 to 27% of the species' change to the vacuum level. A line also depends on its structure: bonds 0.02 Å shorter moved one molecule's Hf 4f by 0.22 eV.", "substrate": {"about": "Its own lines are of a hole on one atom near the clean slab's middle, which is only 2 Å under its outermost atoms, moved by their initial-state shifts to the mean of that element's atoms there.", "binding_energy_eV": {"Si 2p3/2": {"r²SCAN": 107.39, "HSE06": 107.44, "PBEsol": 107.27}, "N 1s": {"r²SCAN": 403.51, "HSE06": 403.59, "PBEsol": 403.66}}, "standard_deviation_of_those_atoms'_levels_in_r²SCAN_eV": {"Si": 0.34, "N": 0.62}, "electronic_permittivity_in_the_slab's_middle_in_r²SCAN": 4.0, "change_of_the_vacuum_level_from_the_clean_face's_in_r²SCAN_eV": 0.42}, "lines": [{"line": "W 4f7/2", "atom": "W1", "which_is": "W in F4W, bonded to 4 F, and to 2 N of the surface", "atoms_like_it_with_itself": 1, "bond_lengths_ang": {"F": [1.86, 1.86, 1.87, 1.87], "surface N": [2.01, 2.01]}, "height_over_the_clean_face's_outermost_heavy_atom_ang": 1.5, "doubt": "Its energy was slow to settle, probably as electrons drifted into a level that the hole pulls down. So every functional's value may include some or all of that transfer, and a measured line may be split, or lie higher. ", "binding_energy_eV": {"r²SCAN": 41.78, "HSE06": 42.35, "PBEsol": 41.44}, "shifts": [{"from": "free WF6's W bonded to 6 F", "eV": {"r²SCAN": -4.09, "HSE06": -4.09, "PBEsol": -3.74}, "initial-state_part_in_r²SCAN_eV": -1.2, "final-state_part_in_r²SCAN_eV": -2.89}], "in_r²SCAN": {"bader_charge_without_and_with_the_hole_e": [3.1, 2.79], "species'_gain_of_bader_electrons_with_the_hole": 0.93, "correction_for_the_hole's_images_already_included_eV": 1.93}}, {"line": "F 1s", "atom": "F2", "which_is": "F, bonded to Si of the surface", "atoms_like_it_with_itself": 2, "bond_lengths_ang": {"surface Si": [1.58]}, "height_over_the_clean_face's_outermost_heavy_atom_ang": 2.0, "binding_energy_eV": {"r²SCAN": 692.08, "HSE06": 692.04, "PBEsol": 692.03}, "shifts": [{"from": "free WF6's F bonded to W", "eV": {"r²SCAN": -1.32, "HSE06": -1.42, "PBEsol": -1.31}, "initial-state_part_in_r²SCAN_eV": -0.94, "final-state_part_in_r²SCAN_eV": -0.38}], "in_r²SCAN": {"bader_charge_without_and_with_the_hole_e": [-0.84, -0.01], "species'_gain_of_bader_electrons_with_the_hole": 0.18, "correction_for_the_hole's_images_already_included_eV": 2.15}}, {"line": "F 1s", "atom": "F3", "which_is": "F in F4W, bonded to W", "atoms_like_it_with_itself": 4, "bond_lengths_ang": {"W": [1.87]}, "height_over_the_clean_face's_outermost_heavy_atom_ang": 2.2, "doubt": "Its energy was slow to settle, probably as electrons drifted into a level that the hole pulls down. So every functional's value may include some or all of that transfer, and a measured line may be split, or lie higher. ", "binding_energy_eV": {"r²SCAN": 690.66, "HSE06": 690.76, "PBEsol": 690.65}, "shifts": [{"from": "free WF6's F bonded to W", "eV": {"r²SCAN": -2.73, "HSE06": -2.69, "PBEsol": -2.69}, "initial-state_part_in_r²SCAN_eV": -0.99, "final-state_part_in_r²SCAN_eV": -1.74}], "in_r²SCAN": {"bader_charge_without_and_with_the_hole_e": [-0.6, 0.04], "species'_gain_of_bader_electrons_with_the_hole": 0.43, "range_of_the_like_atoms'_initial-state_shifts_from_this_one_eV": [0.0, 0.06], "correction_for_the_hole's_images_already_included_eV": 2.13}}, {"line": "N 1s", "atom": "N4", "which_is": "surface N bonded to 2 Si, and to W of the species", "atoms_like_it_with_itself": 2, "bond_lengths_ang": {"Si": [1.71, 1.72], "species W": [2.01]}, "height_over_the_clean_face's_outermost_heavy_atom_ang": 0.0, "doubt": "Its energy was slow to settle, probably as electrons drifted into a level that the hole pulls down. So every functional's value may include some or all of that transfer, and a measured line may be split, or lie higher. ", "binding_energy_eV": {"r²SCAN": 403.01, "HSE06": 403.21, "PBEsol": 403.15}, "shifts": [{"from": "the substrate's own line", "eV": {"r²SCAN": -0.5, "HSE06": -0.38, "PBEsol": -0.51}, "initial-state_part_in_r²SCAN_eV": -0.22, "final-state_part_in_r²SCAN_eV": -0.28}], "in_r²SCAN": {"bader_charge_without_and_with_the_hole_e": [-1.98, -1.57], "correction_for_the_hole's_images_already_included_eV": 1.95}}, {"line": "Si 2p3/2", "atom": "Si5", "which_is": "surface Si bonded to 3 N, and to F of the species", "atoms_like_it_with_itself": 2, "bond_lengths_ang": {"N": [1.67, 1.75, 1.75], "species F": [1.58]}, "height_over_the_clean_face's_outermost_heavy_atom_ang": 0.4, "binding_energy_eV": {"r²SCAN": 108.44, "HSE06": 108.52, "PBEsol": 108.25}, "shifts": [{"from": "the substrate's own line", "eV": {"r²SCAN": 1.05, "HSE06": 1.09, "PBEsol": 0.98}, "initial-state_part_in_r²SCAN_eV": 0.66, "final-state_part_in_r²SCAN_eV": 0.39}], "in_r²SCAN": {"bader_charge_without_and_with_the_hole_e": [3.14, 3.2], "range_of_the_like_atoms'_initial-state_shifts_from_this_one_eV": [0.0, 0.07], "correction_for_the_hole's_images_already_included_eV": 1.96}}, {"line": "N 1s", "atom": "N6", "which_is": "surface N bonded to 3 Si", "atoms_like_it_with_itself": 1, "bond_lengths_ang": {"Si": [1.72, 1.75, 1.75]}, "height_over_the_clean_face's_outermost_heavy_atom_ang": -2.0, "binding_energy_eV": {"r²SCAN": 402.72, "HSE06": 402.77, "PBEsol": 402.89}, "shifts": [{"from": "the substrate's own line", "eV": {"r²SCAN": -0.79, "HSE06": -0.81, "PBEsol": -0.77}, "initial-state_part_in_r²SCAN_eV": -0.75, "final-state_part_in_r²SCAN_eV": -0.04}], "in_r²SCAN": {"bader_charge_without_and_with_the_hole_e": [-2.32, -1.74], "correction_for_the_hole's_images_already_included_eV": 1.83}}, {"line": "N 1s", "atom": "N7", "which_is": "surface N bonded to 3 Si", "atoms_like_it_with_itself": 2, "bond_lengths_ang": {"Si": [1.73, 1.75, 1.78]}, "height_over_the_clean_face's_outermost_heavy_atom_ang": -2.0, "binding_energy_eV": {"r²SCAN": 403.48, "HSE06": 403.57, "PBEsol": 403.61}, "shifts": [{"from": "the substrate's own line", "eV": {"r²SCAN": -0.03, "HSE06": -0.02, "PBEsol": -0.05}, "initial-state_part_in_r²SCAN_eV": 0.08, "final-state_part_in_r²SCAN_eV": -0.11}], "in_r²SCAN": {"bader_charge_without_and_with_the_hole_e": [-2.31, -1.74], "correction_for_the_hole's_images_already_included_eV": 1.83}}, {"line": "Si 2p3/2", "atom": "Si8", "which_is": "surface Si bonded to 3 N", "atoms_like_it_with_itself": 2, "bond_lengths_ang": {"N": [1.63, 1.66, 1.67]}, "height_over_the_clean_face's_outermost_heavy_atom_ang": -0.1, "binding_energy_eV": {"r²SCAN": 108.43, "HSE06": 108.64, "PBEsol": 108.27}, "shifts": [{"from": "the substrate's own line", "eV": {"r²SCAN": 1.04, "HSE06": 1.2, "PBEsol": 0.99}, "initial-state_part_in_r²SCAN_eV": 1.05, "final-state_part_in_r²SCAN_eV": -0.01}], "in_r²SCAN": {"bader_charge_without_and_with_the_hole_e": [2.96, 2.81], "correction_for_the_hole's_images_already_included_eV": 1.9}}], "agreement_of_the_functionals": {"shifts_whose_sign_they_agree_on": 7, "shifts_whose_sign_they_disagree_on": 0, "other_shifts_within_0.1_eV_of_zero_in_one_or_more": 1, "their_mean_span": "0.13 eV, or 9% of the shifts' mean size"}, "clean_face's_top_atoms'_binding_energies_in_r²SCAN_eV": ["N bonded to 2 Si, 0.0 Å deep: 400.91", "Si bonded to 3 N, 0.1 Å deep: 108.28", "N bonded to 3 Si, 0.4 Å deep: 403.96", "Si bonded to 4 N, 0.7 Å deep: 106.92", "Si bonded to 4 N, 0.6 Å deep: 108.38", "N bonded to 4 Si, 1.9 Å deep: 404.13"], "structure": {"about": "In Å, with z along the outward normal. The atoms with lines are numbered, and the rest of the species and the slab's nearest atoms follow.", "cell_ang": [[11.558, 0.0, 0.0], [-1.572, 11.451, 0.0], [0.0, 0.0, 19.0]], "atoms": ["W1 0.00 0.00 0.00", "F2 -2.55 -2.93 0.46", "F3 1.72 0.17 0.72", "N4 -1.08 0.76 -1.52", "Si5 -2.51 -2.88 -1.11", "N6 3.96 4.53 -3.55", "N7 -3.22 0.69 -3.52", "Si8 -0.27 -4.71 -1.64", "F -1.68 -0.18 0.77", "F 0.05 -1.68 0.78", "F 2.50 2.87 0.51", "F -0.07 1.72 0.72", "Si 2.53 2.90 -1.06", "N -1.33 -5.94 -1.78", "N -0.85 -3.15 -1.59", "N -3.52 -4.02 -1.78", "N 1.35 -5.06 -1.60", "Si -0.17 2.03 -2.23", "Si 3.85 4.43 -5.26", "Si -2.05 -0.17 -2.58", "Si -3.33 0.61 -5.26", "Si 3.00 5.60 -2.55", "Si 5.15 3.73 -2.55", "N -3.00 -1.27 -1.59", "Si -4.17 1.83 -2.54", "N 0.90 -0.96 -1.52", "N 1.99 4.43 -1.62", "N 4.12 2.57 -1.61", "N 1.45 1.68 -1.68", "N -5.19 0.65 -1.60", "N 4.89 5.63 -5.93", "N 4.39 2.84 -5.71", "N -2.79 -0.97 -5.71", "N 2.20 4.75 -5.71", "N -1.02 -1.18 -3.53", "N -0.26 1.92 -3.94"]}, "run_times": ["the ground state of a slab in VASP, in PBEsol and then r²SCAN and then HSE06, with its answer to a field (103 atoms): 871 s on 16 vCPUs (Intel Xeon).", "a core hole of a slab in VASP, in PBEsol and then r²SCAN and then HSE06, 8 runs (103 atoms): 410 to 566 s each on 16 vCPUs (AMD EPYC, Intel Xeon)."]}